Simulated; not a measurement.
{"formula": "Bi6Cu3S10I", "space_group": "Pnma", "property": "relaxed structure and ground state", "method": {"name": "optB86b-vdW", "program": "VASP 6.6.1", "in_general": "The crystal is relaxed with density functional theory in VASP, a plane-wave PAW code, using optB86b-vdW, a nonlocal van der Waals functional, with spin. DFT starts from a learned potential's guess (PET-MAD or PET-OMat) where that lies near the starting structure, and from the starting structure too where the guess goes far. A few collinear magnetic orders are tried wherever a moment survives, and the relaxation keeps the starting symmetry unless such an order lowers it. All this is at 0 K, for perfectly ordered crystals, without zero-point energy, spin–orbit coupling or a Hubbard U. VASP gives the energies, forces and stresses, and our own optimiser moves the atoms and the cell, with the stress corrected for the finite cutoff.", "caveats": ["Spin–orbit coupling, which is left out, may narrow or close this gap. In our tests on 266 insulators with bismuth, pooled over methods from PBE and r²SCAN to hybrids and G₀W₀, it took 0.45 eV off the gap in the median, and up to 1.7."]}, "values": {"volume_Å3_per_atom": 23.77, "density_g_per_cm3": 6.61, "formation_energy_eV_per_atom": -0.369, "band_gap_eV": 0.58, "least_direct_gap_eV": 0.58, "magnetic_order": "none"}, "structure": {"cell": {"a": 17.45, "b": 3.993, "c": 27.296}, "sites": [["Bi", "4c", 0.0095, 0.25, 0.1468], ["Bi", "4c", 0.1352, 0.25, 0.7409], ["Bi", "4c", 0.2467, 0.25, 0.3471], ["Bi", "4c", 0.3379, 0.25, 0.0741], ["Bi", "4c", 0.3992, 0.25, 0.5061], ["Bi", "4c", 0.4539, 0.25, 0.9364], ["Cu", "4c", 0.0592, 0.25, 0.3098], ["Cu", "4c", 0.3159, 0.25, 0.6148], ["Cu", "4c", 0.3456, 0.25, 0.7524], ["S", "4c", 0.0303, 0.25, 0.9457], ["S", "4c", 0.084, 0.25, 0.5123], ["S", "4c", 0.1361, 0.25, 0.0775], ["S", "4c", 0.1416, 0.25, 0.8385], ["S", "4c", 0.1929, 0.25, 0.6367], ["S", "4c", 0.2392, 0.25, 0.2503], ["S", "4c", 0.3755, 0.25, 0.8339], ["S", "4c", 0.4008, 0.25, 0.6786], ["S", "4c", 0.4728, 0.25, 0.2519], ["S", "4c", 0.4777, 0.25, 0.117], ["I", "4c", 0.2509, 0.25, 0.9551]], "relaxed_in": "optB86b-vdW", "starting_structure": "a measured one from the Crystallography Open Database", "before_relaxation": {"space_group": "Pnma", "cell": {"a": 17.476, "b": 4.008, "c": 27.391}, "sites": [["Bi", "4c", 0.0088, 0.25, 0.1457], ["Bi", "4c", 0.136, 0.25, 0.7421], ["Bi", "4c", 0.2433, 0.25, 0.345], ["Bi", "4c", 0.336, 0.25, 0.0738], ["Bi", "4c", 0.3998, 0.25, 0.5067], ["Bi", "4c", 0.4566, 0.25, 0.9375], ["Cu", "4c", 0.0509, 0.25, 0.3115], ["Cu", "4c", 0.3174, 0.25, 0.6191], ["Cu", "4c", 0.3503, 0.25, 0.7523], ["S", "4c", 0.0297, 0.25, 0.9464], ["S", "4c", 0.0836, 0.25, 0.5116], ["S", "4c", 0.1372, 0.25, 0.0764], ["S", "4c", 0.1425, 0.25, 0.8371], ["S", "4c", 0.1929, 0.25, 0.635], ["S", "4c", 0.24, 0.25, 0.2498], ["S", "4c", 0.3757, 0.25, 0.834], ["S", "4c", 0.4068, 0.25, 0.679], ["S", "4c", 0.4705, 0.25, 0.2522], ["S", "4c", 0.4746, 0.25, 0.1147], ["I", "4c", 0.2506, 0.25, 0.9546]]}}, "measured": ["Measured at an unlisted temperature: a = 17.476 Å, b = 4.008 Å and c = 27.391 Å (Liang et al., Journal of Solid State Chemistry, 2015; COD 1561613). The relaxed volume is 0.9% smaller. In the measured cell, the relaxed fractional coordinates put every atom within 0.16 Å of its measured place."], "notes_on_the_results": {"notes": ["Relaxed Bi₆Cu₃S₁₀I: space group Pnma, 80 atoms in the primitive cell, 23.77 Å³ per atom, 6.61 g/cm³", "Neighbours: Bi1 has 8 S (4 at 2.68 to 2.91 and 4 at 3.29 to 3.33 Å). Bi2 has 6 S at 2.67 to 3.02 Å [BiS₆ octahedron, uneven bonds, angles 81 to 109°]. Bi3 and Bi5 have 5 S at 2.64 to 2.94 Å, 1 Cu at 3.30 to 3.43 Å and 2 I at 3.56 to 3.58 Å. Bi4 has 5 S (2 at 2.68, 1 at 2.71 and 2 at 2.95 Å), 2 Cu at 3.53 Å and 1 I at 3.58 Å [1 more S at 3.52 Å]. Bi6 has 6 S at 2.67 to 3.11 Å and 1 I at 3.58 Å. Cu1 and Cu3 have 4 S at 2.23 to 2.49 Å [CuS₄, with angles of 93 to 141°]. Cu2 has 4 S (1 at 2.23, 1 at 2.29 and 2 at 2.39 Å) and 1 Bi at 3.30 Å [CuS₄, with angles of 96, 113, 115 and 117°]. S1 and S4 have 5 Bi (3 at 2.64 to 2.87 and 2 at 3.29 to 3.33 Å). S2 has 5 Bi (1 at 2.67 and 4 at 2.95 Å). S3 has 2 Cu at 2.39 Å (113° apart) and 3 Bi (2 at 2.86 and 1 at 2.91 Å). S5 has 1 Cu at 2.23 Å and 3 Bi (2 at 2.68 and 1 at 3.02 Å). S6 has 2 Cu at 2.49 Å and 3 Bi (1 at 2.65 and 2 at 2.98 Å). S7 has 3 Cu (1 at 2.28 and 2 at 2.39 Å) and 3 Bi (2 at 2.94 and 1 at 3.11 Å). S8 has 2 Cu at 2.23 and 2.29 Å (114° apart) and 2 Bi at 2.68 Å. S9 and S10 have 1 Cu at 2.26 to 2.45 Å and 3 Bi at 2.71 to 2.84 Å. I has 6 Bi (2 at 3.56 and 4 at 3.58 Å). The shortest Cu–Cu distance is 3.03 Å and Bi–Bi 3.99 Å.", "Formation energy: −0.369 eV per atom, from rhombohedral Bi (space group R-3m), fcc Cu (space group Fm-3m), orthorhombic S₈ (space group Fddd) and solid I₂ (space group Cmce).", "Magnetism: no moments survive from a start with parallel spins.", "Band gap (optB86b-vdW): 0.58 eV, direct, at Γ. Spin–orbit coupling, which is left out, may narrow or close this gap. In our tests on 266 insulators with bismuth, pooled over methods from PBE and r²SCAN to hybrids and G₀W₀, it took 0.45 eV off the gap in the median, and up to 1.7."]}, "run_times": {"this_calculation": ["The learned potential PET-MAD, first guess at the structure, which DFT may not use (80 atoms): 14 s on 4 vCPUs (AMD EPYC).", "VASP, optB86b-vdW single point, 2 runs (80 atoms): 33 min (5 k-points, spin-polarised, light settings) and 1.7 h (32 k-points) on 32 vCPUs (Intel Xeon).", "The learned potential PET-OMat, finite-difference Hessian to precondition DFT's relaxation, 2 runs (80 atoms): 20 to 30 s each on 4 vCPUs.", "VASP, optB86b-vdW relaxation, 2 runs (80 atoms): 2.1 h (12 k-points, 3 steps) and 4.9 h (8 k-points, 9 steps) on 32 vCPUs (Intel Xeon).", "VASP, optB86b-vdW single point with band energies (80 atoms, 12 k-points, bands at 40 k-points): 3.0 h on 32 vCPUs (Intel Xeon).", "Together these used 390 vCPU-hours."]}}